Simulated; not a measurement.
{"formula": "Ca3BiP", "space_group": "Pnma", "property": "Seebeck coefficient against doping and temperature", "of": {"carriers": "holes"}, "method": {"name": "Boltzmann equation at a constant relaxation time, on r²SCAN's bands with spin–orbit coupling and without rVV10", "program": "The DFT code and BoltzTraP2 26.3.1", "known_error": "In our only tests with gaps over 1 eV in r²SCAN, on three oxides and TiCoSb, whose gaps reach 2.2 eV, it fell short of all 14 measured coefficients, typically by a third. Our checks add no k-points between the lines that a note describes, so a value can occasionally be off by several times what they show, above all where many bands cross near an edge, as in a supercell."}, "notes": ["Each mass is that of one parabolic band with as many holes and the same conductivity or Seebeck coefficient.", "The values without an axis are for grains of all orientations side by side.", "While one sign of carrier conducts, the coefficient depends on how the relaxation time changes with energy, and not on its length. The second set of values has scattering in proportion to the density of states, which in doped crystals missed measurements by more, nearly always falling short, and sometimes had the wrong sign.", "Doping only moves the Fermi level in the static crystal's bands, which is crude at 10²¹ per cm³. Phonon drag and polarons are left out, and whether the crystal can be so doped or so heated isn't calculated.", "The remaining notes are on the crystal's structure and ground state.", "Without spin–orbit coupling, the gap in r²SCAN+rVV10 of a compound of Pb, Bi or Po can be far wider than the real one, as it is in PbTe and Bi₂Te₃.", "With spin–orbit coupling a gap in r²SCAN+rVV10 is usually too narrow, so it needn't be nearer the real one than the gap without."], "caution": "Some of these results are doubtful; see the notes after them.", "structure": {"cell": {"a": 7.785, "b": 10.643, "c": 7.479}, "sites": [["Ca", "4c", 0.0385, 0.25, 0.0992], ["Ca", "8d", 0.1986, 0.0506, 0.6961], ["Bi", "4c", 0.4391, 0.25, 0.9842], ["P", "4a", 0, 0, 0]], "relaxed_in": "r²SCAN+rVV10", "starting_structure": "a calculated one from the Open Quantum Materials Database"}, "values": {"net_doping_per_cm3": [1e+18, 1e+19, 1e+20, 1e+21], "seebeck_coefficient_microvolt_per_K": {"300 K": [397, 216, 103, 32], "600 K": [543, 350, 184, 60], "900 K": [609, 427, 241, 88]}, "seebeck_coefficient_with_scattering_by_density_of_states_microvolt_per_K": {"300 K": [309, 126, 23, -10], "600 K": [430, 237, 78, -10], "900 K": [501, 316, 134, 5]}, "seebeck_coefficient_by_axis_microvolt_per_K": {"a": {"300 K": [395, 216, 112, 42], "600 K": [553, 360, 195, 67], "900 K": [616, 437, 251, 91]}, "b": {"300 K": [388, 205, 87, 18], "600 K": [522, 328, 164, 50], "900 K": [597, 407, 223, 81]}, "c": {"300 K": [434, 252, 125, 35], "600 K": [577, 382, 205, 61], "900 K": [621, 448, 258, 92]}}, "conductivity_over_relaxation_time_1e18_per_ohm_m_s": {"300 K": [0.055, 0.5, 3.4, 19], "600 K": [0.035, 0.34, 2.9, 16], "900 K": [0.025, 0.24, 2.2, 13]}, "conductivity_over_relaxation_time_by_axis_1e18_per_ohm_m_s": {"a": {"300 K": [0.053, 0.47, 3.4, 22], "600 K": [0.035, 0.34, 3.0, 19], "900 K": [0.026, 0.26, 2.4, 16]}, "b": {"300 K": [0.087, 0.78, 4.7, 19], "600 K": [0.05, 0.48, 3.7, 17], "900 K": [0.032, 0.31, 2.7, 14]}, "c": {"300 K": [0.024, 0.23, 2.2, 15], "600 K": [0.021, 0.2, 1.9, 13], "900 K": [0.017, 0.16, 1.5, 10]}}, "undoped_seebeck_coefficient_microvolt_per_K": {"600 K": -118, "900 K": -123}, "undoped_seebeck_coefficient_with_scattering_by_density_of_states_microvolt_per_K": {"600 K": null, "900 K": null}, "undoped_seebeck_coefficient_by_axis_microvolt_per_K": {"a": {"600 K": -284, "900 K": -210}, "b": {"600 K": 398, "900 K": 188}, "c": {"600 K": -454, "900 K": -312}}, "undoped_conductivity_over_relaxation_time_1e18_per_ohm_m_s": {"600 K": 6.2e-05, "900 K": 0.0046}, "undoped_conductivity_over_relaxation_time_by_axis_1e18_per_ohm_m_s": {"a": {"600 K": 7.3e-05, "900 K": 0.0055}, "b": {"600 K": 5.8e-05, "900 K": 0.0041}, "c": {"600 K": 5.3e-05, "900 K": 0.0042}}, "undoped_carriers_of_each_sign_per_cm3": {"600 K": 800000000000000.0, "900 K": 8.1e+16}, "fermi_level_below_the_valence_band_top_eV": {"300 K": [-0.05, 0.01, 0.11, 0.31], "600 K": [-0.19, -0.07, 0.07, 0.29], "900 K": [-0.36, -0.18, 0.01, 0.25]}, "conductivity_mass_in_electron_masses": {"300 K": [0.52, 0.57, 0.83, 1.5], "600 K": [0.8, 0.83, 0.98, 1.7], "900 K": [1.1, 1.2, 1.3, 2.1]}, "seebeck_mass_in_electron_masses": {"300 K": [0.47, 0.51, 0.81, 1.1], "600 K": [0.73, 0.76, 0.9, 1.0], "900 K": [0.92, 0.92, 0.98, 1.0]}, "highest_power_factor_over_relaxation_time_1e10_W_per_m_K2_s": {"300 K": 4.0, "600 K": 11, "900 K": 15}, "doping_at_that_power_factor_per_cm3": {"300 K": 2e+20, "600 K": 2e+20, "900 K": 3e+20}, "seebeck_coefficient_at_that_power_factor_microvolt_per_K": {"300 K": 80, "600 K": 134, "900 K": 166}, "with_a_coefficient_of_at_least_100_microvolt_per_K": {"highest_power_factor_over_relaxation_time_1e10_W_per_m_K2_s": {"300 K": 3.7}, "doping_at_that_power_factor_per_cm3": {"300 K": 1e+20}, "seebeck_coefficient_at_that_power_factor_microvolt_per_K": {"300 K": 101}}, "gap_of_these_bands_eV": 1.12}, "ground_state": {"method": "r²SCAN+rVV10", "program": "dft", "energy_above_hull_meV_per_atom": 0, "magnetic_order": "none"}, "notes_on_the_results": {"notes": ["The undoped crystal's own electrons and holes change the coefficient by 10 μV/K or more up to 10¹⁸ per cm³ at 900 K, and the second set's often at heavier doping and lower temperature too. Those values hang on the gap, and on giving electrons and holes the same relaxation time. r²SCAN usually makes a gap too narrow.", "The bands have a gap of 1.12 eV, against a gap of 1.41 eV without spin–orbit coupling.", "Within 0.3 eV of their top, the valence bands have maxima at Γ (one valley) and at Γ (one valley, 0.11 eV lower).", "The sums count the calculated bands' states within 1.2 eV of the band edges, with BoltzTraP2's limit on the Fermi function's argument (fd._FD_XMAX) set to 60. For the second set, our script finds the mean squared velocity at each energy in bins of 0.005 meV, on up to eight randomly shifted k-meshes.", "BoltzTraP2 interpolated the bands from 237 k-points that symmetry leaves distinct, and misses further points near the edges by about 1 meV. The crystal's lattice planes lie up to 10.6 Å apart, so each k-point near a band edge was put on a line of 12 across the zone, at right angles to those planes. As a check, the sums were repeated with lines of half as many, and with a Fourier series that is smoother from one line to the next, each time with other random shifts. That changes the given tables of Seebeck coefficients and conductivities by 3% or less, with a coefficient's size taken as at least 86 μV/K and at most 500. Any that it changes by over 5%, or doesn't give, is null, as is an axis's coefficient wherever its conductivity is. So is any mass or power factor that rests on one, or itself changes by over 10%, or whose best doping isn't settled.", "The undoped values hang on the gap, and the coefficient above all on the assumption that electrons and holes have the same relaxation time. At 600 and 900 K they hold only for a perfect crystal, since a real one's defects can outnumber so few carriers. At 300 K so few carriers cross the gap that they aren't given.", "The highest power factor is sought among the dopings of 10¹⁷ to 10²¹ per cm³ that give the coefficient the carriers' own sign, and leave the Fermi level within 0.5 eV of the gap. At 300 K its coefficient is under 100 μV/K in size, so the carriers' own conduction of heat would leave a poor thermoelectric."]}, "run_times": {"this_property": ["r²SCAN single point, 2 runs (20 atoms): 18 s (3×3×3 k-mesh) and 34 s (72 k-points) on 4 vCPUs (AMD EPYC).", "r²SCAN single point with band energies (20 atoms, 3×3×3 k-mesh, bands at 42 k-points): 20 s on 16 vCPUs (AMD EPYC).", "r²SCAN single point with band energies (20 atoms, 3×3×3 k-mesh, bands at 4 k-points): 20 s on 4 vCPUs (AMD EPYC).", "r²SCAN+SOC single point with band energies, 4 runs (20 atoms, 3×3×3 k-mesh): from 12 s (bands at 4 k-points) to 87 s (bands at 52 k-points) on 16 vCPUs, summing to 3.5 min.", "r²SCAN+SOC single point with band energies (20 atoms, 3×3×3 k-mesh, bands at 162 k-points): 17 min on 16 vCPUs (Intel Xeon).", "BoltzTraP2, band interpolation and Boltzmann transport, 3 runs (20 atoms, 18 bands): from 11 s to 17 s (both of those: 237 irreducible k-points) on 4 vCPUs (AMD EPYC), summing to 44 s.", "BoltzTraP2, band interpolation and search for valleys (20 atoms, 18 bands, 81 irreducible k-points): 6 s on 4 vCPUs (Intel Xeon).", "Together these used 5.7 vCPU-hours."]}}